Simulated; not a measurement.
{"formula": "La2Fe2Al", "space_group": "Cmmm", "property": "relaxed structure and formation energy", "method": {"name": "r²SCAN", "program": "dft", "known_error": "On magnetic metals in our tests, it missed measured formation enthalpies by 0.08 eV per atom and volumes by 2% on average. Its competing phases and elements may have used any of our builds. Put on one zero, their energies agreed within 0.13 meV per atom in nine of ten, but about one magnetic run in fifty ended in another state."}, "notes": ["The hull is built from a list of measured and predicted phases of these elements, in the same method. Most of those were relaxed by a learned potential and then loosely by DFT, which in a few left the potential's cell as it was.", "In our tests the cohesive energies of 22 transition metals missed by 0.4 eV per atom on average, and a compound carries its elements' errors in proportion.", "The states at the Fermi level are averaged over about 0.1 eV.", "The formation energy is relative to double hcp La, ferromagnetic bcc Fe and fcc Al.", "Our list of phases has no other structure of this formula, so none was compared.", "r²SCAN puts the magnetic metals Cr, Fe and Co too low in energy beside many of their compounds, so one that has been made can seem unstable, most of all where that element is among its competing phases. In our tests, the formation energies of CoSb, Co₂P, Zr₂Co, HfCo₂, FeGe, FeSi and Cr₃Si lay about 0.1 to 0.2 eV per atom above measured ones, but those of Pt's alloys with Cr or Fe (CrPt₃, FePt, FePt₃ and Fe₃Pt) lay about as far below.", "r²SCAN can give a metal moments that are too large, or that the real one lacks, and can choose the wrong order."], "caution": "Some of these results are doubtful; see the notes after them.", "structure": {"cell": {"a": 3.766, "b": 13.825, "c": 4.436}, "sites": [["La", "4i", 0, 0.131, 0], ["Fe", "4j", 0, 0.3031, 0.5], ["Al", "2c", 0.5, 0, 0.5]], "relaxed_in": "r²SCAN", "before_relaxation": {"source": "a guess, made by putting other elements into a known structure and scaling its cell", "space_group": "Cmmm", "cell": {"a": 3.871, "b": 14.094, "c": 4.042}, "sites": [["La", "4i", 0, 0.1375, 0], ["Fe", "4j", 0, 0.2905, 0.5], ["Al", "2c", 0.5, 0, 0.5]]}}, "values": {"formation_energy_eV_per_atom": 0.036, "energy_above_hull_meV_per_atom": 232, "cohesive_energy_eV_per_atom": 4.12, "band_gap_eV": 0.0, "states_at_fermi_level_per_eV_per_atom": 0.66, "unenhanced_sommerfeld_coefficient_mJ_per_K2_per_mol_of_atoms": 1.55, "density_g_per_cm3": 5.99, "volume_Å3_per_atom": 23.09, "magnetic_order": "antiferromagnetic", "kind_of_order_is_decided_in_this_method": false, "net_moment_μB_per_formula_unit": 0.0, "dimensions_of_bonding": 3, "is_polar": false, "nearest_neighbours_Å": {"Fe–Fe": 2.39, "Fe–Al": 2.72, "La–Fe": 3.05}, "neighbours": {"La": "6 Fe (4 at 3.05 and 2 at 3.25 Å), 4 Al at 3.43 Å and 5 La (1 at 3.62, 2 at 3.77 and 2 at 3.79 Å)", "Fe": "2 Fe at 2.39 Å (104° apart), 1 Al at 2.72 Å and 6 La (4 at 3.05 and 2 at 3.25 Å)", "Al": "2 Fe at 2.72 Å (180° apart) and 8 La at 3.43 Å"}, "shortest_distances_of_other_pairs_Å": {"Al–Al": 3.77}, "lowest_mixture_of_other_formulas": [{"formula": "La3Al", "space_group": "P6_3/mmc", "share_of_atoms": 0.4, "formation_energy_eV_per_atom": -0.259, "structure_is_from": "the Materials Project"}, {"formula": "Fe", "share_of_atoms": 0.4}, {"formula": "LaAl", "space_group": "Cmcm", "share_of_atoms": 0.2, "formation_energy_eV_per_atom": -0.466, "structure_is_from": "the Materials Project"}], "energy_above_that_mixture_meV_per_atom": 232}, "notes_on_the_results": {"notes": ["DFT reaches this structure both by itself and after a learned potential has taken the relaxation's first steps. No distortion of lower symmetry was looked for, except any that an order of spins or orbitals brings, so the crystal may be unstable against one.", "The magnetic order is undecided, since the lowest states are too close to rank with confidence."]}, "run_times": {"relaxation_and_ground_state": ["The learned potential PET-OMat, first guess at the structure, which DFT may not use (5 atoms): 9 s on 4 vCPUs (AMD EPYC).", "r²SCAN single point, 14 runs: from 12 s (5 atoms, 120 k-points, spin-polarised) to 34 s (5 atoms, 864 k-points, spin-polarised) on 4 vCPUs (AMD EPYC), summing to 4.5 min.", "r²SCAN single point, 14 runs (spin-polarised): from 7 s (10 atoms, 240 k-points, light settings) to 31 s (20 atoms, 216 k-points) on 16 vCPUs (AMD EPYC), summing to 3.0 min.", "r²SCAN relaxation, 5 runs (spin-polarised): from 14 s (10 atoms, 168 k-points, 3 steps) to 46 s (10 atoms, 180 k-points, 9 steps) on 16 vCPUs (AMD EPYC), summing to 2.3 min.", "r²SCAN relaxation, 2 runs (5 atoms, spin-polarised): 16 s (144 k-points, 2 steps) and 21 s (189 k-points, 6 steps) on 4 vCPUs (AMD EPYC).", "r²SCAN single point with band energies (20 atoms, 216 k-points, bands at 112 k-points, spin-polarised): 75 s on 16 vCPUs (AMD EPYC).", "Together these used 2.1 vCPU-hours."]}}